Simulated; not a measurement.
{"property": "capture of carriers at a defect's level", "host": "wurtzite GaN", "formula": "GaN", "space_group": "P6_3mc", "defect": "Zn on a site of Ga", "symbol": "Zn_Ga", "level": "(0/-1)", "series": ["Capture at the levels of Zn_Ga in wurtzite GaN", "Capture at the (0/-1) level of Zn_Ga in wurtzite GaN, alone and with a neighbouring defect", "Capture at the (0/-1) level of defects on a site of Ga in wurtzite GaN", "Capture at the (0/-1) level of Zn on a cation's site, in several hosts"], "method": "Every value is calculated by DFT, and not measured, in our plane-wave PAW DFT code. Each is under its method's name: the screened hybrid HSE06; DD-r²SCAN, which is r²SCAN with a share of 1/ε∞ = 0.184 of unscreened exact exchange; the middle-range hybrid HISS; or plain r²SCAN, whose gap is too narrow. The cell has 156 sites, on r²SCAN's lattice, with one mean-value k-point and smooth cutoffs centred on 480 eV (HSE06 and HISS) and 510 eV (DD-r²SCAN and r²SCAN). Each charge's start came from a search of many sites, shapes and spins in r²SCAN and HSE06, on an earlier build. HSE06 relaxed those starts. To find two states that a downhill path joins, one charge's structure is then given the other charge and relaxed. Each method relaxed both states at those spins, and followed each along the line through the minima, with closed shells kept unpolarised. Lower electronic states were searched for at both minima's structures, and not at the other points. The points take a looser SCF tolerance than the default, which moved a test's energy by under 0.2 meV. Where the carrier leaves its orbital on the defect, the difference of the two curves is extended as a straight line. Levels have Kumagai and Oba's correction (Phys. Rev. B 89, 195205), and count from that method's own band edges. The ions beyond the cell are added, as a second vibration that a point charge displaces, to the relaxation energies, Huang–Rhys factors, light, barriers and cross-sections. Cross-sections follow Alkauskas, Yan and Van de Walle (Phys. Rev. B 90, 075202), on each method's anharmonic curves. All take HSE06's electron–phonon coupling with the bands within 26 meV of the edge, uncorrected for the cell's charge, and a point charge's Sommerfeld factor at HSE06's harmonic mean mass. That analysis is by our own code. There is no spin–orbit coupling, dispersion term, vibrational entropy or narrowing of the gap by vibrations.", "lab_check": {"result": "This kind missed most of the marks that were set before it was compared with measurements. Only its levels passed. The figures are HSE06's, mostly for Si, Ge and GaN, and no gate oxide or silicon nitride was checked.", "levels": "Passed in HSE06 and DD-r²SCAN, and missed in the other two. 55 of 57 were found, and missed by 0.13 eV on average (10% of the gap), and by up to 0.67. DD-r²SCAN's missed by 0.13, HISS's by 0.18 and r²SCAN's by 0.28. Differences within a host missed by 0.14 eV, which is 90% of their mean size, though those over 0.2 eV had the right sign in 93% of pairs. The only three in oxides (Ga₂O₃ and ZnO) were all about 0.4 eV too shallow (34 to 71% of their depth). HSE06's gaps of GaN and AlN are 8% too narrow, and the other hybrids' 5 to 16% too wide. Oxides' gaps may be further off.", "relaxation_energies": "Missed. 20 were too large by 0.17 eV on average (53% of the measured mean), as an offset and not a factor, and the other hybrids' were larger still. In GaN about 0.07 eV of that comes from how the measured ones are defined. Changes within a host were good to 28%, and those over 0.1 eV had the right sign in 96% of pairs. Ten phonon energies were 37% too low, largely as they leave out the ions beyond the cell.", "light": "Missed. All 16 energies were too low, by 0.45 eV on average (17%; DD-r²SCAN's missed by 12% and HISS's by 11%) and by up to 1.3 in ZnO, though changes over 0.2 eV within a host all had the right sign. Ten widths in GaN were within 11% on average, but their order was unreliable.", "cross_sections": "Missed badly. 30 of 44 got a value. The 16 that release under three times their relaxation energy were off by a median factor of 10, and by up to 10⁵. The other 14 were off by a median factor of about 6,000, and by up to 10¹⁰ or more, nearly all too low, as were all 7 at attractive centres.", "barriers": "Missed. The cross-sections' own had a value for only 11, which missed by 0.02 eV on average, or as much as their size. Of the 16 classical barriers on the curves, 8 were under 0.1 eV, and the rest were 0.12 to 2.3 eV. So a high barrier or a small cross-section here doesn't show that the real capture is slow."}, "known_error": "A random sample, of 69 levels of 25 defects, was repeated in HSE06 in a cell about twice as large, at one k-point. In gaps over 2 eV the levels moved by 0.3% of the gap on average, the relaxation energies by 1.5% of their mean and the barriers by 5% of theirs. In narrower gaps those were 1.3%, 7% and 27%, the last mostly in a few cases. Cross-sections typically moved under twofold, but at worst by over 10⁵ (in Ge). By the later, fuller set of those repeats, about one in nine distances between the minima, and one in seven Huang–Rhys factors, moved by 10% or more. Searching 26 crossings in all coordinates changed their barriers by about 20% of their mean, and lowered 5 by over 0.1 eV. In a small cell, VASP's HSE06 repeated 172 sums of the two relaxation energies to 0.3% of their mean in the wider gaps, and to 0.5% in the narrower. In one more it ended in another electronic state, and was 55% higher. A barrier that rests on an extended curve is rough. Searching 61 defects again, with three times the random moves, found a lower state at 7 of their 183 stable charges (4%).", "definitions": "Q is the mass-weighted distance along the straight line from the higher charge's minimum (x = 0) to the lower's (x = 1). A charge's relaxation energy is its energy at the other's structure above its own minimum. Its phonon energy is from the cell's curvature along Q about that minimum, and its Huang–Rhys factor counts the phonons in its relaxation. A barrier on the curves is the least classical energy at which the two states meet, with the carrier at its band's edge. Tunnelling or a crossing off the line can make a real activation energy far lower, and a repulsive centre's field adds to it. Marcus's is (released − λ)²/4λ, for the mean relaxation energy λ, where the two are within twofold. A capture is inverted if it releases more than the final charge's relaxation energy. Light's energies are vertical ones, between the level and that band's edge. They're given where they lie in the gap and both charges keep the carrier on the defect, and don't show that it glows. A width is at half height, for a Gaussian. It takes one vibration along the line for all those in the cell, and so is narrower than they would give wherever soft and stiff ones both take part. A cross-section is for direct capture by many phonons alone, into one final structure, and is the coefficient over √(3kT/m), with the density-of-states mass. It leaves out capture through excited or hydrogen-like states, other vibrations, Auger capture and light, so a real one can be far larger. The carrier is taken to be in its band, though many oxides trap holes by themselves. A host's atom between the sites, with an empty site beside it, has sometimes just swung aside by about 1 Å, with its bonds whole. A small v is a vacancy.", "notes_with_values_in_HSE06_unless_they_name_another_method": ["Some of these results are doubtful; see the notes after them."], "band_gap_eV": {"HSE06": 3.21, "DD-r²SCAN": 3.69, "HISS": 4.06, "r²SCAN": 2.36}, "level_above_valence_band_eV": {"HSE06": 0.34, "DD-r²SCAN": 0.59, "HISS": 0.65, "r²SCAN": 0.2}, "distance_between_the_minima_u½Å": {"HSE06": 1.34, "DD-r²SCAN": 1.76, "HISS": 2.46, "r²SCAN": 0.46}, "longest_move_of_an_atom_Å": {"HSE06": 0.1, "DD-r²SCAN": 0.15, "HISS": 0.23, "r²SCAN": 0.02}, "part_of_each_relaxation_energy_from_ions_beyond_the_cell_eV": 0.14, "states": [{"charge": 0, "net_spin_μB": 1, "structure_in_HSE06": "One Zn lies on a 4-fold site of Ga, with 4 N at 1.98 to 2.17 Å.", "relaxation_is_a_rough_one_from_an_extended_curve_in": "HSE06, DD-r²SCAN and HISS", "relaxation_energy_eV": {"HSE06": 0.3, "DD-r²SCAN": 0.4, "HISS": 0.61, "r²SCAN": 0.17}, "phonon_energy_meV": {"HSE06": 25, "DD-r²SCAN": 25, "HISS": 26, "r²SCAN": 33}, "Huang_Rhys_factor": {"HSE06": 7.8, "DD-r²SCAN": 12.0, "HISS": 19.0, "r²SCAN": 2.4}}, {"charge": -1, "net_spin_μB": 0, "structure_in_HSE06": "One Zn lies on a 4-fold site of Ga, with 4 N at 2.03 Å.", "relaxation_energy_eV": {"HSE06": 0.45, "DD-r²SCAN": 0.63, "HISS": 0.95, "r²SCAN": 0.18}, "phonon_energy_meV": {"HSE06": 39, "DD-r²SCAN": 39, "HISS": 38, "r²SCAN": 40}, "Huang_Rhys_factor": {"HSE06": 9.5, "DD-r²SCAN": 14.0, "HISS": 23.0, "r²SCAN": 2.6}}], "electron_capture": {"reaction": "Zn_Ga(0) + e⁻ → Zn_Ga(-1)", "centre": "neutral", "energy_released_eV": {"HSE06": 2.87, "DD-r²SCAN": 3.1, "HISS": 3.41, "r²SCAN": 2.17}, "barrier_rests_on_an_extended_curve_in": "r²SCAN", "barrier_on_the_curves_eV": {"r²SCAN": "over 2.5"}, "Marcus's_barrier_eV": {"HSE06": "over 2.5", "DD-r²SCAN": "over 2.5", "HISS": 2.22, "r²SCAN": "over 2.5"}, "emitted_light_eV": {"HSE06": 2.42, "DD-r²SCAN": 2.48, "HISS": 2.46, "r²SCAN": 1.98}, "its_width_at_0_K_eV": {"HSE06": 0.4, "DD-r²SCAN": 0.44, "HISS": 0.47, "r²SCAN": 0.29}, "absorbed_light_that_frees_the_carrier_eV": {"r²SCAN": 2.34}, "doubts_on_the_cross_section": "In HSE06 the capture releases over three times its relaxation energy, where one vibration gives far too little, and other routes usually take over.", "direct_multiphonon_cross_section_at_300_K_cm²": {"HSE06": "under 1e-24", "DD-r²SCAN": "under 1e-24", "HISS": "under 1e-24", "r²SCAN": "under 1e-24"}, "in_HSE06": {"coupling_eV_per_u½Å": 0.0071, "coupling_taken_at": "Zn_Ga(0)", "Sommerfeld_factor_at_300_K": 1.0}}, "hole_capture": {"reaction": "Zn_Ga(-1) + h⁺ → Zn_Ga(0)", "centre": "attractive", "energy_released_eV": {"HSE06": 0.34, "DD-r²SCAN": 0.59, "HISS": 0.65, "r²SCAN": 0.2}, "barrier_rests_on_an_extended_curve_in": "HSE06, DD-r²SCAN, HISS and r²SCAN", "barrier_on_the_curves_eV": {"HSE06": 0.0, "DD-r²SCAN": 0.03, "HISS": 0.0, "r²SCAN": 0.0}, "Marcus's_barrier_eV": {"HSE06": 0.0, "DD-r²SCAN": 0.0, "HISS": 0.01, "r²SCAN": 0.0}, "absorbed_light_that_frees_the_carrier_eV": {"HSE06": 0.79, "DD-r²SCAN": 1.21, "HISS": 1.6, "r²SCAN": 0.38}, "doubts_on_the_cross_section": "A value over 3.2e-14 cm² passes what s-wave scattering allows at 300 K, so it only shows that the capture is very fast.", "direct_multiphonon_cross_section_at_300_K_cm²": {"HSE06": 2.3e-12, "DD-r²SCAN": 2.1e-12, "HISS": 6.3e-12, "r²SCAN": 4.1e-13}, "its_range_among_the_hybrids_in_decades": 0.5, "in_HSE06": {"coupling_eV_per_u½Å": 0.15, "coupling_taken_at": "Zn_Ga(0)", "Sommerfeld_factor_at_300_K": 12.0, "coefficient_at_300_K_cm³_per_s": 2.3e-05, "cross_section_cm²": {"150 K": 4.8e-12, "450 K": 1.4e-12}, "its_activation_energy_near_300_K_eV": -0.03}}, "agreement_between_methods": {"the_level_lies": {"in the gap's lower half": "HSE06, DD-r²SCAN, HISS and r²SCAN"}, "the_lower_barrier_on_the_curves_is": {"the hole's": "HSE06, DD-r²SCAN, HISS and r²SCAN"}, "the_electron's_capture_is": {"inverted": "HSE06, DD-r²SCAN, HISS and r²SCAN"}, "the_hole's_capture_is": {"inverted": "HSE06, DD-r²SCAN, HISS and r²SCAN"}, "range_of_λ_among_the_hybrids_as_percent_of_its_mean": 72}, "atoms_in_HSE06": {"orbital_that_takes_the_carrier": "By Löwdin's projections at x = 0.5 and one k-point, which can make like atoms differ, it has 32% on N4 (mostly p) and 6% on N2 (mostly p), and 14% on the half of the atoms that is furthest from the defect.", "bonds_and_near_distances_that_change_most_Å_from_0_to_-1": ["N4–Zn1 2.173 → 2.025", "N1–Zn1 1.980 → 2.025", "N3–Zn1 1.985 → 2.030", "N2–Zn1 1.981 → 2.026", "Ga1–N4 1.949 → 1.906", "Ga2–N4 1.947 → 1.906"], "columns": "atom | place at x = 0, in Å from the defect's middle | move to x = 1, in Å | moments at x = 0 and 1, in μB | Bader charges likewise", "nearest_atoms": ["Zn1 | 0.00 0.00 0.00 | -0.08 -0.05 -0.03 | 0.06 0.00 | 1.13 1.12", "N2 | 1.55 -1.01 -0.71 | 0.03 0.01 0.01 | 0.06 0.00 | -1.64 -1.68", "N4 | -1.77 -1.03 -0.72 | 0.04 0.02 0.02 | 0.46 0.00 | -1.40 -1.68", "Ga1 | -3.29 -0.02 -0.02 | 0.03 -0.04 -0.03 | 0.01 0.00 | 1.69 1.69", "Ga2 | -1.66 -2.84 -0.02 | -0.02 0.05 -0.03 | 0.01 0.00 | 1.69 1.69", "Ga3 | -1.67 -0.96 -2.67 | -0.01 -0.01 0.06 | 0.01 0.00 | 1.69 1.69"]}, "curves_in_HSE06": {"columns": "x | Q in u½Å | the cell's energy in eV above its own minimum, of Zn_Ga(0) | of Zn_Ga(-1). Brackets mark a point that the curve leaves out, as one charge's electrons are changing their state there or before it, and a dash one that wasn't obtained.", "points": ["-3.73 | -5.00 | 2.592 | 5.644", "-2.76 | -3.70 | 1.399 | 3.747", "-1.86 | -2.50 | 0.614 | 2.273", "-1.07 | -1.43 | 0.191 | 1.243", "0.00 | 0.00 | 0.000 | 0.310", "0.25 | 0.34 | 0.008 | 0.177", "0.50 | 0.67 | 0.029 | 0.080", "0.75 | 1.01 | (0.059) | 0.020", "1.00 | 1.34 | (0.099) | 0.000", "1.66 | 2.22 | (0.298) | 0.151", "2.30 | 3.08 | – | 0.622", "2.91 | 3.90 | – | 1.428", "3.50 | 4.69 | – | 2.638"]}, "host_crystal": {"primitive_cell_Å": ["3.1839 0.0000 0.0000", "-1.5920 2.7574 0.0000", "0.0000 0.0000 5.1846"], "supercell_matrix": [[3, -1, 1], [-2, -3, 2], [1, -2, -2]], "nearest_image_Å": 12.6, "means_over_directions_in_r²SCAN": {"optical_permittivity": 5.43, "static_permittivity": 9.95, "mean_longitudinal_optical_phonon_meV": 91}, "masses_of_one_band_and_valley_in_HSE06": {"electron": {"density_of_states": 0.2, "harmonic_mean": 0.2}, "hole": {"density_of_states": 1.4, "harmonic_mean": 0.51}}}, "notes_on_the_results": {"notes_with_values_in_HSE06_unless_they_name_another_method": ["In r²SCAN the carrier's orbital reaches across much of the cell, so its values may depend on the cell's size."]}, "run_times": ["HSE06 relaxation and search for lower electronic states in our DFT code, 3 runs (156 atoms): 20 to 33 s each on one H200.", "HSE06 in our DFT code: both charges' relaxations, the points of both curves, and the searches for lower electronic states (156 atoms): 162 s on one H200.", "HSE06 relaxation of the perfect supercell, and band edges in the primitive cell, in our DFT code (156 atoms): 19 s on one H200.", "HSE06 electron–phonon couplings with the band edges in our DFT code (156 atoms): 116 s on one H200.", "DD-r²SCAN in our DFT code: both charges' relaxations, the points of both curves, and the searches for lower electronic states (156 atoms): 197 s on one H200.", "DD-r²SCAN relaxation of the perfect supercell, and band edges in the primitive cell, in our DFT code (156 atoms): 17 s on one H200.", "HISS in our DFT code: both charges' relaxations, the points of both curves, and the searches for lower electronic states (156 atoms): 244 s on one H200.", "HISS relaxation of the perfect supercell, and band edges in the primitive cell, in our DFT code (156 atoms): 28 s on one H200.", "r²SCAN in our DFT code: both charges' relaxations, the points of both curves, and the searches for lower electronic states (156 atoms): 296 s on 32 vCPUs (AMD EPYC).", "r²SCAN relaxation of the perfect supercell, and band edges in the primitive cell, in our DFT code (156 atoms): 12 s on one H200."]}